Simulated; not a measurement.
{"film": "amorphous In–Ga–Zn oxide (In:Ga:Zn = 1:1:4)", "defect": "an oxygen vacancy", "method": "Plane-wave PAW DFT in VASP 6.6.1, with the potentials In_d, Ga_d_GW, Zn, O and H, at 450 eV, in a periodic amorphous cell of about 72 metal atoms, made self-consistent at the one k-point (¼, ¼, ¼). Each run begins with a rough one in PBEsol, which in a charged cell gives a BRMIX warning, as it starts from neutral atoms. Every run is a single point at a structure that r²SCAN relaxed in our DFT code, in a cell that a learned potential had quenched. A defect's structure is a minimum from a search about one site. It needn't be the lowest there, nor its charge the stable one. The cell has one defect for about 100 O, and a uniform background cancels any charge. Its O are matched to the perfect film's by the least movement, which also names any vacant site, and a distance from the defect is from the nearest of that site and its H. r²SCAN and LAK are meta-GGAs, and HSE06 is a screened hybrid. A quadrupole coupling, as NMR sees it, is C_Q = eQV_zz/h, where V_zz is the largest principal value in size of the electric field gradient at the nucleus, with the atoms at rest and no spin. η is that tensor's asymmetry, from 0 to 1, and near 1 the sign of C_Q means little. Q is 2.85783 for ²H, −25.58 for ¹⁷O, 772 for ¹¹⁵In, 107 for ⁷¹Ga and 122 for ⁶⁷Zn, in mb (Pyykkö, Mol. Phys. 116, 1328, 2018), the last good to 8%. The cores are frozen, so their polarisation is left out. The atoms described are any H, any hydroxyl's O, the nearest metal to any H on metal and, where electrons are trapped, the nearby metal or pair of metals whose spheres gain most s electrons in r²SCAN. Beside an H, those must also match the metals that hold the electrons in our DFT code. If that leaves no O or no metal, the most changed one is added, which is that within 4 Å whose 1s level the defect moves most, up or down. In, Ga and Zn count as bonded to O within 2.65, 2.35 and 2.5 Å, and to H within 2.45, 2.2 and 2.25, and H to O within 1.3.", "film's_making": "The film is modelled by 6 cubic, periodic and stoichiometric cells of 156 atoms, with no surface and no hydrogen of their own. A learned potential cooled each from a melt, at 10 K/ps from 1,900 to 700 K, at no pressure. 2 more of this film's cells were dropped for beginning to crystallise. r²SCAN relaxed the cells to zero pressure, though a cube keeps a shear stress of about 1 GPa, and aged them: it put a vacancy (neutral, and +2) or a proton at each O, or a hydride beside each metal atom, relaxed, undid that and relaxed again, and kept any form that was over 0.04 eV lower with no O–O or metal–metal bond. A wider search can still find lower ones. A sputtered or ALD film isn't made so, and its structure may differ.", "known_errors": "Against PySCF's r²SCAN with all electrons in 11 small molecules, the gradients at In, Ga and Zn were on average 10 to 12% too small with the usual potentials, and 2 to 4% with semicore ones, which free the next s and p shells. With either they were about 4% too small at O, and 3% too large at H. In four cells of amorphous InGaZnO₄, semicore potentials raised In's by 10%, Ga's by 9% and Zn's by 4%. No value here is corrected for that. In five defects' cells with the usual potentials, a cutoff of 600 eV or four k-points moved an element's in r²SCAN by under 1% on average. No larger cell was tried, and no second code has repeated a film.", "lab_check": "Against seven measured couplings of Zn, Ga and O in crystalline oxides and hydroxides, r²SCAN's median miss was 20%, which misses our bar of 15%, LAK's 20% and HSE06's 18%. r²SCAN's were 20 to 26% too small at three Ga, 43% at the one Zn, and up to 17% too large at three O. With semicore potentials, which we tried afterwards, its median miss was 18%. We found none at In or H, or in a film.", "series": "Quadrupole couplings: oxygen vacancies in amorphous In–Ga–Zn oxide (In:Ga:Zn = 1:1:4)", "cell": {"name": "cell 4, site 118", "atoms_with_no_defect": "In12 Ga12 Zn48 O84", "side_Å": 12.52, "film's_density_g/cm³": 5.7}, "charge": "+2", "metals_about_the_vacant_site_in_the_perfect_film": "InZn3", "atoms_within_4_Å_of_the_defect_or_described_below,_by_their_numbers_in_this_cell,_xyz_in_Å": "the vacant site: 0.00 0.00 0.00; O 133: -1.25 1.41 -0.01; In 3: 0.55 1.29 1.42; Zn 56: -2.25 -0.11 0.77; Zn 33: -0.47 1.60 -1.78; Zn 34: 1.27 -1.38 -1.59; O 81: 0.71 0.16 -2.48; O 77: 2.00 1.71 -0.04; O 135: -1.37 0.24 2.40; O 127: 1.55 -0.14 2.56; O 106: -0.08 -2.75 -1.41; Zn 49: -1.89 -1.92 -1.57; Zn 37: 0.08 -1.35 2.90; O 84: -0.48 -2.78 1.73; O 104: -3.23 -1.39 -0.19; O 110: -2.08 -0.47 -2.88; O 118: 2.77 -2.19 -0.84; Zn 63: -2.42 2.93 0.56; Zn 62: 1.77 3.47 -0.66; O 99: 0.15 3.50 -1.82; O 150: 0.71 3.02 2.52", "nuclei": [{"nucleus": "¹⁷O of atom 133", "is": "the most changed O within 4 Å", "neighbours_(and_how_many_O_each_metal_has)": "Zn at 1.95 Å (4 O), Zn at 1.97 Å (3 O), Zn at 2.00 Å (4 O), In at 2.30 Å (5 O)", "from_the_defect_Å": 1.88, "in_the_perfect_film": "Zn at 1.89 Å (4 O), Zn at 1.99 Å (4 O), Zn at 2.03 Å (4 O), Zn at 2.08 Å (4 O)", "moved_from_there_Å": 1.27, "in_the_perfect_film_in_r²SCAN": {"C_Q_MHz": 2.08, "η": 0.07}, "C_Q_MHz": {"r²SCAN": -1.85, "LAK": -1.84, "HSE06": -1.89}, "η": {"r²SCAN": 0.32, "LAK": 0.29, "HSE06": 0.38}}, {"nucleus": "⁶⁷Zn of atom 56", "is": "the most changed metal within 4 Å", "neighbours": "O at 1.88, 1.89 and 1.97 Å; nearest metal Zn at 2.95 Å", "from_the_defect_Å": 2.38, "in_the_perfect_film": "O at 1.92, 1.96, 1.96 and 2.08 Å; nearest metal Zn at 2.76 Å", "moved_from_there_Å": 0.44, "in_the_perfect_film_in_r²SCAN": {"C_Q_MHz": 20.8, "η": 0.8}, "C_Q_MHz": {"r²SCAN": 48.2, "LAK": 48.8, "HSE06": 49.2}, "η": {"r²SCAN": 0.59, "LAK": 0.58, "HSE06": 0.65}}], "other_atoms_within_4_Å": {"columns": "the atom (and its neighbours), its distance from the defect in Å, C_Q in MHz in the perfect film in r²SCAN, the same here in r²SCAN, LAK and HSE06, and η here in r²SCAN", "rows": ["In 3 (5 O) 2.00 209 105 104 111 0.53", "Zn 33 (4 O) 2.44 24.6 27.6 28.3 28.0 0.19", "Zn 34 (3 O, was 4 O) 2.46 -19.2 52.0 53.0 52.9 0.45", "O 81 (Zn4) 2.58 2.06 -2.70 -2.56 -2.83 0.95", "O 77 (InZn2) 2.63 4.73 4.95 4.59 5.19 0.70", "O 135 (InGaZn2) 2.78 -3.56 3.53 3.39 3.64 0.74", "O 127 (In2Zn) 3.00 5.93 6.15 5.61 6.46 0.59", "O 106 (In2Zn2) 3.09 2.37 2.14 2.10 2.18 0.43", "Zn 49 (4 O) 3.12 19.2 18.1 18.5 18.4 0.68", "Zn 37 (4 O) 3.20 29.8 31.7 32.4 32.4 0.17", "O 84 (InGaZn) 3.31 4.88 4.84 4.46 5.05 0.14", "O 104 (InZn3) 3.52 -2.22 1.35 1.36 1.40 0.89", "O 110 (InZn3) 3.59 -2.12 2.32 2.27 -2.33 0.99", "O 118 (GaZn2) 3.63 5.23 4.74 4.32 4.94 0.65", "Zn 63 (4 O) 3.84 -21.4 16.4 16.8 16.7 0.04", "Zn 62 (4 O) 3.95 -23.7 -24.3 -24.5 -25.6 0.60", "O 99 (Zn4) 3.95 1.64 -2.02 -1.95 -2.06 0.73", "O 150 (In2Zn) 3.99 4.57 4.57 4.22 4.81 0.39"]}, "run_times": ["r²SCAN ground state, with core levels and field gradients, in VASP, 2 runs (155 to 156 atoms): 582 to 666 s each on 16 vCPUs (AMD EPYC, Intel Xeon).", "LAK ground state, with core levels and field gradients, in VASP (155 atoms): 771 s on 16 vCPUs (AMD EPYC).", "HSE06 ground state, with core levels and field gradients, in VASP (155 atoms): 3,140 s on 16 vCPUs (AMD EPYC)."]}